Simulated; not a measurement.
{"formula": "Pd5Pt2Cu", "space_group": "I4/mmm", "property": "Bader charges", "method": {"name": "r²SCAN, with Bader's analysis of the density", "program": "our DFT code", "known_error": "In our tests on over 100 crystals, our DFT code's and VASP's mean charges of an element differed by 0.01 e in the median, and by about 0.3 e at most, in perchlorates, where our DFT code's match a calculation with all the electrons."}, "notes": ["Sites are numbered by element in the order of the structure's list, and are given only where an element's atoms differ by 0.05 e or more.", "A Bader charge is not an oxidation state: in a salt it's usually smaller, and in an alloy it also counts how the atoms share the space.", "Our own script averages the atoms' charges, and gives any maximum of the density on a bond between two like atoms of a non-metal or metalloid to those atoms.", "Electrons between the atoms, as in an electride, count as an atom's unless the density has a maximum there.", "The values leave out spin–orbit coupling."], "caution": "The crystal's structure or ground state is in some doubt; see the notes after the results.", "structure": {"cell": {"a": 3.883, "c": 15.497}, "sites": [["Pd", "2a", 0, 0, 0], ["Pd", "8g", 0, 0.5, 0.1211], ["Pt", "4e", 0, 0, 0.2485], ["Cu", "2b", 0, 0, 0.5]], "relaxed_in": "r²SCAN", "starting_structure": "a calculated one from the Alexandria database"}, "values": {"mean_charges_e": {"Pd": 0.0, "Pt": -0.14, "Cu": 0.31}, "charges_of_unlike_sites_e": {"Pd1": -0.09, "Pd2": 0.02}, "mean_basin_volumes_Å3": {"Pd": 14.6, "Pt": 16.2, "Cu": 11.1}}, "ground_state": {"method": "r²SCAN", "program": "our DFT code", "energy_above_hull_meV_per_atom": 27, "magnetic_order": "none"}, "notes_on_the_results": {"notes": ["The remaining notes are on the crystal's structure and ground state.", "The crystal lies 27 meV per atom above another structure of this formula, one built by analogy with a form of Li₂Pd₅Cu, in space group Immm."]}, "run_times": {"this_property": ["Our DFT code, r²SCAN single point with Bader charges (8 atoms, 800 k-points): 32 s on 4 vCPUs (Intel Xeon)."]}}